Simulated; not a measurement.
{"formula": "MgPt5P", "space_group": "P4/mmm", "property": "shifts of the vibrations at Γ with pressure", "method": {"name": "harmonic modes at Γ, from force constants by perturbation theory in r²SCAN, in cells with 2% less and more volume, with the shape and atoms relaxed", "program": "The DFT code, with our own scripts for the modes and their slopes", "known_error": "In our only test on a metal, Sb, the slope was nearly twice the measured one, while in 14 insulators without moments, half of 62 measured slopes, all under 10 cm⁻¹ per GPa, were met within 0.4."}, "notes": ["A Grüneisen parameter is −d ln ν/d ln V, and a slope is that times the frequency over the bulk modulus, both at zero pressure and 0 K.", "In our tests, two codes' Grüneisen parameters differed by up to 0.15 for lines above 170 cm⁻¹, and mostly by up to 0.4 for those from 90 to 150, and none under 90 was compared. For a line near 90 cm⁻¹ that pressure softens fast, they were −5.9 and −4.4.", "In our tests on 20 non-magnetic metals in r²SCAN, 1.5 times the k-points along each axis changed the highest line's Grüneisen parameter by 3% or less in 18, and by 10 and 14% in the other two.", "The k-points can move a metal's low modes far: in our tests a denser mesh raised one by half in one metal, and made a large imaginary one real in another.", "The values leave out spin–orbit coupling."], "caution": "Some of these results are doubtful; see the notes after them.", "structure": {"cell": {"a": 3.909, "c": 6.96}, "sites": [["Mg", "1a", 0, 0, 0], ["Pt", "1c", 0.5, 0.5, 0], ["Pt", "4i", 0, 0.5, 0.2921], ["P", "1d", 0.5, 0.5, 0.5]], "relaxed_in": "r²SCAN", "starting_structure": "a calculated one from the Materials Project"}, "values": {"highest_mode_slope_cm-1_per_GPa": 3.8, "highest_mode_gruneisen_parameter": 2.46, "least_gruneisen_parameter_of_modes_from_50_cm-1": 2.2, "modes": [{"frequency_cm-1": 69, "symmetry": "Eg", "allowed_in": "Raman", "gruneisen_parameter": 2.7, "slope_cm-1_per_GPa": 0.8, "kinetic_energy_and_motion": "Pt 100%"}, {"frequency_cm-1": 96, "symmetry": "B2u", "allowed_in": "neither Raman nor infrared", "gruneisen_parameter": 2.4, "slope_cm-1_per_GPa": 1.1, "kinetic_energy_and_motion": "Pt 100%"}, {"frequency_cm-1": 100, "symmetry": "Eu", "allowed_in": "infrared", "gruneisen_parameter": 2.8, "slope_cm-1_per_GPa": 1.3, "kinetic_energy_and_motion": "Pt 97%"}, {"frequency_cm-1": 130, "symmetry": "B1g", "allowed_in": "Raman", "gruneisen_parameter": 2.3, "slope_cm-1_per_GPa": 1.4, "kinetic_energy_and_motion": "Pt 100%"}, {"frequency_cm-1": 138, "symmetry": "A1g", "allowed_in": "Raman", "gruneisen_parameter": 2.4, "slope_cm-1_per_GPa": 1.5, "kinetic_energy_and_motion": "Pt 100%"}, {"frequency_cm-1": 153, "symmetry": "Eu", "allowed_in": "infrared", "gruneisen_parameter": 2.2, "slope_cm-1_per_GPa": 1.5, "kinetic_energy_and_motion": "Pt 83%"}, {"frequency_cm-1": 153, "symmetry": "A2u", "allowed_in": "infrared", "gruneisen_parameter": 2.8, "slope_cm-1_per_GPa": 2.0, "kinetic_energy_and_motion": "Pt 97%"}, {"frequency_cm-1": 175, "symmetry": "Eg", "allowed_in": "Raman", "gruneisen_parameter": 2.37, "slope_cm-1_per_GPa": 1.9, "kinetic_energy_and_motion": "Pt 100%"}, {"frequency_cm-1": 261, "symmetry": "A2u", "allowed_in": "infrared", "gruneisen_parameter": 2.42, "slope_cm-1_per_GPa": 2.9, "kinetic_energy_and_motion": "Mg 90%"}, {"frequency_cm-1": 266, "symmetry": "Eu", "allowed_in": "infrared", "gruneisen_parameter": 2.23, "slope_cm-1_per_GPa": 2.7, "kinetic_energy_and_motion": "Mg 90%"}, {"frequency_cm-1": 279, "symmetry": "Eu", "allowed_in": "infrared", "gruneisen_parameter": 2.96, "slope_cm-1_per_GPa": 3.8, "kinetic_energy_and_motion": "P 78%, Pt 19%; stretches Pt–P"}, {"frequency_cm-1": 336, "symmetry": "A2u", "allowed_in": "infrared", "gruneisen_parameter": 2.46, "slope_cm-1_per_GPa": 3.8, "kinetic_energy_and_motion": "P 94%; stretches Pt–P"}], "bulk_modulus_GPa": 218, "percent_change_of_axes_for_1_percent_of_volume": {"a": 0.32, "c": 0.37}}, "ground_state": {"method": "r²SCAN", "program": "dft", "energy_above_hull_meV_per_atom": 0, "magnetic_order": "none"}, "notes_on_the_results": {"notes": ["If it's really a metal, free electrons largely hide the infrared lines.", "A separate calculation of its harmonic spectrum, by frozen waves, found no imaginary mode at its own wavevectors."]}, "run_times": {"this_property": ["r²SCAN relaxation in a fixed cell, 5 runs (7 atoms, 810 k-points): from 7 s to 10 s (both of those: 1 step) on 16 vCPUs, summing to 44 s.", "r²SCAN DFPT Γ-point phonons with their ground state, 3 runs (7 atoms, 810 k-points): 5.9 to 8.1 min each on 16 vCPUs (AMD EPYC), summing to 20 min.", "Together these used 5.5 vCPU-hours."]}}